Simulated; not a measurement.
{"formula": "CsMo2O2(PO4)(P2O7)", "space_group": "P2_1", "property": "electric field gradients and quadrupole couplings", "method": {"name": "r²SCAN+U (U = 2.7 eV on Mo)", "program": "dft", "known_error": "In our tests on 74 crystals, none a known magnet or with a U, 83 quadrupole couplings lay typically 10% from the measured ones, but small ones can be far off, and in four salts with nearly degenerate d orbitals Fe's Mössbauer splittings were mostly 1.6 to 3 times too large."}, "notes": ["The gradients are for atoms at rest. Vzz is the tensor's principal value of largest size. A coupling is the size of eQVzz/h, for the isotope's tabulated quadrupole moment Q (Stone, IAEA, INDC(NDS)-0833, 2021). A site's number counts its element's sites in the structure's order.", "The gradients are those of the magnetic state, whose order, uneven filling of the orbitals or slight distortion can give a site a gradient or an asymmetry that the structure's symmetry forbids. Where it makes a site's atoms differ, the largest is given. An NQR line leaves out the hyperfine field of that order, which would split it.", "The remaining notes are on the crystal's structure and ground state.", "The gap in r²SCAN+U may be too narrow, but a U on Mo or W can also open a gap in a crystal that is really a metal.", "r²SCAN+U can choose the wrong magnetic order, or give one to a crystal that really has none.", "A U can give moments to a compound with one d electron that really has none, as it does the metal SrVO₃, and VO₂, whose ions really pair."], "caution": "Some of these results are doubtful; see the notes after them.", "values": {"sites": {"Cs1": {"Vzz_1e21_V_per_m2": -9.77, "asymmetry": 0.53, "isotope": "133Cs", "quadrupole_coupling_size_MHz": 0.81, "highest_NQR_line_MHz": 0.169}, "Cs2": {"Vzz_1e21_V_per_m2": 10.3, "asymmetry": 0.86, "isotope": "133Cs", "quadrupole_coupling_size_MHz": 0.854, "highest_NQR_line_MHz": 0.168}, "Mo1": {"Vzz_1e21_V_per_m2": 6.86, "asymmetry": 0.14, "isotope": "95Mo", "quadrupole_coupling_size_MHz": 3.65, "highest_NQR_line_MHz": 1.09}, "Mo2": {"Vzz_1e21_V_per_m2": 6.29, "asymmetry": 0.84, "isotope": "95Mo", "quadrupole_coupling_size_MHz": 3.35, "highest_NQR_line_MHz": 0.91}, "Mo3": {"Vzz_1e21_V_per_m2": -6.19, "asymmetry": 0.45, "isotope": "95Mo", "quadrupole_coupling_size_MHz": 3.29, "highest_NQR_line_MHz": 0.953}, "Mo4": {"Vzz_1e21_V_per_m2": -1.6, "asymmetry": 0.91, "isotope": "95Mo", "quadrupole_coupling_size_MHz": 0.849, "highest_NQR_line_MHz": 0.228}, "P1": {"Vzz_1e21_V_per_m2": 4.47, "asymmetry": 0.41}, "P2": {"Vzz_1e21_V_per_m2": 1.07, "asymmetry": 0.36}, "P3": {"Vzz_1e21_V_per_m2": 4.99, "asymmetry": 0.25}, "P4": {"Vzz_1e21_V_per_m2": 4.35, "asymmetry": 0.62}, "P5": {"Vzz_1e21_V_per_m2": -1.03, "asymmetry": 0.77}, "P6": {"Vzz_1e21_V_per_m2": 5.34, "asymmetry": 0.15}, "O1": {"Vzz_1e21_V_per_m2": 13.2, "asymmetry": 0.47, "Vzz_axis": "at 24° to its shortest bond (to P)", "isotope": "17O", "quadrupole_coupling_size_MHz": 8.19, "highest_NQR_line_MHz": 2.36}, "O2": {"Vzz_1e21_V_per_m2": 9.64, "asymmetry": 0.04, "Vzz_axis": "towards a neighbouring P", "isotope": "17O", "quadrupole_coupling_size_MHz": 5.97, "highest_NQR_line_MHz": 1.79}, "O3": {"Vzz_1e21_V_per_m2": 11.3, "asymmetry": 0.22, "Vzz_axis": "towards a neighbouring P", "isotope": "17O", "quadrupole_coupling_size_MHz": 7.0, "highest_NQR_line_MHz": 2.08}, "O4": {"Vzz_1e21_V_per_m2": 10.1, "asymmetry": 0.2, "Vzz_axis": "towards a neighbouring P", "isotope": "17O", "quadrupole_coupling_size_MHz": 6.26, "highest_NQR_line_MHz": 1.86}, "O5": {"Vzz_1e21_V_per_m2": -3.75, "asymmetry": 0.03, "Vzz_axis": "towards a neighbouring Mo", "isotope": "17O", "quadrupole_coupling_size_MHz": 2.32, "highest_NQR_line_MHz": 0.697}, "O6": {"Vzz_1e21_V_per_m2": 10.1, "asymmetry": 0.4, "Vzz_axis": "at 15° to its shortest bond (to P)", "isotope": "17O", "quadrupole_coupling_size_MHz": 6.26, "highest_NQR_line_MHz": 1.82}, "O7": {"Vzz_1e21_V_per_m2": 8.98, "asymmetry": 0.13, "Vzz_axis": "towards a neighbouring P", "isotope": "17O", "quadrupole_coupling_size_MHz": 5.56, "highest_NQR_line_MHz": 1.66}, "O8": {"Vzz_1e21_V_per_m2": 10.3, "asymmetry": 0.36, "Vzz_axis": "towards a neighbouring P", "isotope": "17O", "quadrupole_coupling_size_MHz": 6.38, "highest_NQR_line_MHz": 1.87}, "O9": {"Vzz_1e21_V_per_m2": 11.0, "asymmetry": 0.11, "Vzz_axis": "towards a neighbouring P", "isotope": "17O", "quadrupole_coupling_size_MHz": 6.84, "highest_NQR_line_MHz": 2.05}, "O10": {"Vzz_1e21_V_per_m2": 10.0, "asymmetry": 0.2, "Vzz_axis": "towards a neighbouring P", "isotope": "17O", "quadrupole_coupling_size_MHz": 6.21, "highest_NQR_line_MHz": 1.85}, "O11": {"Vzz_1e21_V_per_m2": 10.8, "asymmetry": 0.19, "Vzz_axis": "towards a neighbouring P", "isotope": "17O", "quadrupole_coupling_size_MHz": 6.66, "highest_NQR_line_MHz": 1.98}, "O12": {"Vzz_1e21_V_per_m2": -4.88, "asymmetry": 0.51, "Vzz_axis": "towards a neighbouring Mo", "isotope": "17O", "quadrupole_coupling_size_MHz": 3.02, "highest_NQR_line_MHz": 0.866}, "O13": {"Vzz_1e21_V_per_m2": 11.2, "asymmetry": 0.08, "Vzz_axis": "towards a neighbouring P", "isotope": "17O", "quadrupole_coupling_size_MHz": 6.93, "highest_NQR_line_MHz": 2.07}, "O14": {"Vzz_1e21_V_per_m2": 11.0, "asymmetry": 0.08, "Vzz_axis": "towards a neighbouring P", "isotope": "17O", "quadrupole_coupling_size_MHz": 6.8, "highest_NQR_line_MHz": 2.04}, "O15": {"Vzz_1e21_V_per_m2": -4.42, "asymmetry": 0.66, "Vzz_axis": "towards a neighbouring Mo", "isotope": "17O", "quadrupole_coupling_size_MHz": 2.74, "highest_NQR_line_MHz": 0.766}, "O16": {"Vzz_1e21_V_per_m2": 10.6, "asymmetry": 0.28, "Vzz_axis": "towards a neighbouring P", "isotope": "17O", "quadrupole_coupling_size_MHz": 6.54, "highest_NQR_line_MHz": 1.93}, "O17": {"Vzz_1e21_V_per_m2": 10.3, "asymmetry": 0.15, "Vzz_axis": "towards a neighbouring P", "isotope": "17O", "quadrupole_coupling_size_MHz": 6.35, "highest_NQR_line_MHz": 1.89}, "O18": {"Vzz_1e21_V_per_m2": 10.9, "asymmetry": 0.03, "Vzz_axis": "towards a neighbouring P", "isotope": "17O", "quadrupole_coupling_size_MHz": 6.74, "highest_NQR_line_MHz": 2.02}, "O19": {"Vzz_1e21_V_per_m2": 10.8, "asymmetry": 0.31, "Vzz_axis": "at 12° to its shortest bond (to P)", "isotope": "17O", "quadrupole_coupling_size_MHz": 6.68, "highest_NQR_line_MHz": 1.97}, "O20": {"Vzz_1e21_V_per_m2": 9.0, "asymmetry": 0.17, "Vzz_axis": "towards a neighbouring P", "isotope": "17O", "quadrupole_coupling_size_MHz": 5.57, "highest_NQR_line_MHz": 1.66}, "O21": {"Vzz_1e21_V_per_m2": 9.82, "asymmetry": 0.38, "Vzz_axis": "along b", "isotope": "17O", "quadrupole_coupling_size_MHz": 6.08, "highest_NQR_line_MHz": 1.78}, "O22": {"Vzz_1e21_V_per_m2": -5.48, "asymmetry": 0.05, "Vzz_axis": "towards a neighbouring Mo", "isotope": "17O", "quadrupole_coupling_size_MHz": 3.39, "highest_NQR_line_MHz": 1.02}, "O23": {"Vzz_1e21_V_per_m2": 10.1, "asymmetry": 0.18, "Vzz_axis": "towards a neighbouring P", "isotope": "17O", "quadrupole_coupling_size_MHz": 6.28, "highest_NQR_line_MHz": 1.87}, "O24": {"Vzz_1e21_V_per_m2": 10.9, "asymmetry": 0.24, "Vzz_axis": "towards a neighbouring P", "isotope": "17O", "quadrupole_coupling_size_MHz": 6.72, "highest_NQR_line_MHz": 1.99}, "O25": {"Vzz_1e21_V_per_m2": 9.75, "asymmetry": 0.13, "Vzz_axis": "towards a neighbouring P", "isotope": "17O", "quadrupole_coupling_size_MHz": 6.03, "highest_NQR_line_MHz": 1.8}, "O26": {"Vzz_1e21_V_per_m2": 13.3, "asymmetry": 0.48, "Vzz_axis": "at 25° to its shortest bond (to P)", "isotope": "17O", "quadrupole_coupling_size_MHz": 8.2, "highest_NQR_line_MHz": 2.36}}}, "structure": {"cell": {"a": 6.411, "b": 19.713, "c": 9.888, "beta": 106.81}, "sites": [["Cs", "2a", 0.2178, -0.0001, 0.1301], ["Cs", "2a", 0.23, 0.1721, 0.5032], ["Mo", "2a", 0.0611, 0.7917, 0.8918], ["Mo", "2a", 0.1441, 0.502, 0.5733], ["Mo", "2a", 0.3575, 0.8307, 0.446], ["Mo", "2a", 0.44, 0.548, 0.1305], ["P", "2a", 0.0106, 0.0811, 0.7768], ["P", "2a", 0.0974, 0.3463, 0.4556], ["P", "2a", 0.2412, 0.7029, 0.209], ["P", "2a", 0.2615, 0.6345, 0.8077], ["P", "2a", 0.4016, 0.9902, 0.5313], ["P", "2a", 0.4838, 0.2569, 0.2007], ["O", "2a", 0.0288, 0.6611, 0.2161], ["O", "2a", 0.0442, 0.5618, 0.3763], ["O", "2a", 0.0504, 0.3099, 0.3142], ["O", "2a", 0.0583, 0.8182, 0.4662], ["O", "2a", 0.0662, 0.8716, 0.9463], ["O", "2a", 0.0778, 0.4234, 0.4354], ["O", "2a", 0.0913, 0.6837, 0.8252], ["O", "2a", 0.1243, 0.546, 0.1394], ["O", "2a", 0.1634, 0.7535, 0.0918], ["O", "2a", 0.1744, 0.0112, 0.4376], ["O", "2a", 0.1851, 0.597, 0.6666], ["O", "2a", 0.2081, 0.4578, 0.7232], ["O", "2a", 0.2451, 0.2636, 0.1167], ["O", "2a", 0.2499, 0.0734, 0.8605], ["O", "2a", 0.281, 0.8744, 0.2953], ["O", "2a", 0.3246, 0.7367, 0.3531], ["O", "2a", 0.3253, 0.3254, 0.5459], ["O", "2a", 0.3387, 0.5831, 0.9258], ["O", "2a", 0.3732, 0.7906, 0.8782], ["O", "2a", 0.4062, 0.6526, 0.1871], ["O", "2a", 0.4153, 0.9154, 0.5721], ["O", "2a", 0.4419, 0.4677, 0.0792], ["O", "2a", 0.4484, 0.5096, 0.5589], ["O", "2a", 0.4576, 0.0354, 0.6617], ["O", "2a", 0.4659, 0.7761, 0.6455], ["O", "2a", 0.4747, 0.6759, 0.8027]], "relaxed_in": "r²SCAN+U (U = 2.7 eV on Mo)", "starting_structure": "a calculated one from the Materials Project"}, "ground_state": {"method": "r²SCAN+U", "program": "dft", "energy_above_hull_meV_per_atom": 0, "magnetic_order": "ferrimagnetic", "kind_of_order_is_decided_in_this_method": false}, "notes_on_the_results": {"notes": ["By Löwdin's projections, O1's p orbital along the axis of Vzz holds 1.48 electrons, and the two across it 1.80 each on average; O26's p orbital along the axis of Vzz holds 1.48 electrons, and the two across it 1.80 each on average; O3's p orbital along the axis of Vzz holds 1.53 electrons, and the two across it 1.79 each on average. These counts move charge from anions to cations, so they compare only between sites with like neighbours, and to about 0.03 electron. In our tests such counts followed large changes of a gradient, but not always those of about 10%.", "Where the asymmetry is near 1, Vzz's sign and axis say little.", "The remaining notes are on the crystal's structure and ground state.", "The magnetic order is undecided, since the lowest states are too close to rank with confidence. Its opposed Mo moments are equal, as in an antiferromagnet, and it counts as ferrimagnetic only because no symmetry relates their sites.", "The electrons with a U may settle in several states, and this is the lowest that a search found in this cell."]}, "run_times": {"this_property": ["r²SCAN+U single point with electric field gradients (76 atoms, 48 k-points, spin-polarised): 9.8 min on 16 vCPUs (Intel Xeon).", "r²SCAN+U single point (76 atoms, 48 k-points, spin-polarised): 14 min on 16 vCPUs (Intel Xeon).", "Together these used 6.4 vCPU-hours."]}}